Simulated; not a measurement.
{"formula": "Cs3Ag2PdF9", "space_group": "P-3m1", "property": "orbital make-up of the electronic states", "method": {"name": "r²SCAN, with Löwdin's projections of the states", "program": "our DFT code", "known_error": "In our tests on 61 crystals, our DFT code and VASP agreed within 0.05 eV on a centre and 1 point on a share nine times in ten, but another choice of orbitals often changes a share by 10 to 60% of itself, and typically moves a centre by 0.1 eV, or by 0.3 for an early metal's d and 0.7 for a metal's p."}, "notes": ["Our DFT code projects the states on free atoms' orbitals, made orthogonal by Löwdin's method, and our own script averages over energy, so counts and shares are approximate.", "A shell's centre is the mean energy of the middle 80% of its filled states, over all its element's atoms, and its marks are the means around their 10% and 90% points. Its count includes its share of the bonds, so a formally empty shell has one too.", "What a shell has below the lowest energy that is counted, as in the 2s bands of N, O and F, is left out, so its count can be short.", "Energies are from the valence-band top, and states are counted down to −12 eV, or −17 for Cs 5p. A shell may have gaps between its marks, so its centre is a mean and needn't be a level. Weight in a distant band can pull a mark far out, and the centre too.", "The shares of the highest filled and the lowest empty state are means over any states that are degenerate with them. Those within 0.3 eV can differ, since a flatter band nearby can outweigh that state.", "The rest of the states lies in shells that aren't named, such as most elements' outer s, or in no orbital, as between the atoms. Most metals' empty p shells aren't projected on, so their neighbours' counts and shares take in part of that weight.", "The empty d shell of Cs isn't projected on, so the other atoms' shares take in part of that weight.", "These states are calculated without spin–orbit coupling, which would split Cs 5p.", "The remaining notes are on the crystal's structure and ground state.", "r²SCAN puts Cu's and Ag's filled d levels too high, so such a compound's gap is typically 1 to 2 eV too narrow, and can close."], "values": {"filled_shells": {"Cs 5p": {"electrons_per_atom": 5.9, "centre_eV": -6.66, "lower_mark_eV": -7.2, "upper_mark_eV": -4.9}, "Ag 4d": {"electrons_per_atom": 9.7, "centre_eV": -1.97, "lower_mark_eV": -4.1, "upper_mark_eV": -0.8}, "Pd 4d": {"electrons_per_atom": 7.9, "centre_eV": -3.86, "lower_mark_eV": -6.9, "upper_mark_eV": -1.5}, "F 2p": {"electrons_per_atom": 5.7, "centre_eV": -3.92, "lower_mark_eV": -6.3, "upper_mark_eV": -1.8}}, "shares_within_0.3_eV_of_the_valence_band_top_percent": {"Ag 4d": 55, "F 2p": 36, "Pd 4d": 6, "the rest": 2}, "shares_within_0.3_eV_of_the_conduction_band_bottom_percent": {"Pd 4d": 50, "F 2p": 35, "Ag 4d": 8, "the rest": 8}, "shares_of_the_highest_filled_state_percent": {"Ag 4d": 60, "F 2p": 39, "the rest": 1}, "shares_of_the_lowest_empty_state_percent": {"Pd 4d": 57, "F 2p": 31, "Ag 4d": 1, "the rest": 12}}, "structure": {"cell": {"a": 6.274, "c": 7.679}, "sites": [["Cs", "1a", 0, 0, 0], ["Cs", "2d", "1/3", "2/3", 0.3134], ["Ag", "2d", "1/3", "2/3", 0.822], ["Pd", "1b", 0, 0, 0.5], ["F", "3e", 0.5, 0, 0], ["F", "6i", 0.1523, 0.8477, 0.6478]], "relaxed_in": "r²SCAN", "starting_structure": "a calculated one from the Alexandria database"}, "ground_state": {"method": "r²SCAN", "program": "our DFT code", "energy_above_hull_meV_per_atom": 0, "magnetic_order": "none"}, "notes_on_the_results": {"notes": ["The highest energy at which Cs 5p holds most of the states is −6.42 eV, with no empty range between that and the next filled states."]}, "run_times": {"this_property": ["Our DFT code, r²SCAN single point with density of states (15 atoms, 144 k-points, 800-point k-mesh for the density of states): 18 s on 16 vCPUs (Intel Xeon)."]}}